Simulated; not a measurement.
{"formula": "Na2Fe2OSe2", "space_group": "I4/mmm", "property": "orbital make-up of the electronic states", "method": {"name": "r²SCAN, with Löwdin's projections of the states", "program": "our DFT code", "known_error": "In our tests on 61 crystals, our DFT code and VASP agreed within 0.05 eV on a centre and 1 point on a share nine times in ten, but another choice of orbitals often changes a share by 10 to 60% of itself, and typically moves a centre by 0.1 eV, or by 0.3 for an early metal's d and 0.7 for a metal's p."}, "notes": ["Our DFT code projects the states on free atoms' orbitals, made orthogonal by Löwdin's method, and our own script averages over energy, so counts and shares are approximate.", "A shell's centre is the mean energy of the middle 80% of its filled states, over all its element's atoms, and its marks are the means around their 10% and 90% points. Its count includes its share of the bonds, so a formally empty shell has one too.", "What a shell has below the lowest energy that is counted, as in the 2s bands of N, O and F, is left out, so its count can be short.", "Energies are from the valence-band top, and states are counted down to −12 eV. A shell may have gaps between its marks, so its centre is a mean and needn't be a level. Weight in a distant band can pull a mark far out, and the centre too.", "The shares of the highest filled and the lowest empty state are means over any states that are degenerate with them. Those within 0.3 eV can differ, since a flatter band nearby can outweigh that state.", "The rest of the states lies in shells that aren't named, such as most elements' outer s, or in no orbital, as between the atoms. Most metals' empty p shells aren't projected on, so their neighbours' counts and shares take in part of that weight.", "These states are calculated without spin–orbit coupling, which would split Se 4p.", "The remaining notes are on the crystal's structure and ground state.", "r²SCAN can choose the wrong magnetic order, or give one to a crystal that really has none.", "r²SCAN puts the magnetic metals Cr, Fe and Co too low in energy beside many of their compounds, so this crystal's energy above the hull may be too high."], "caution": "The crystal's structure or ground state is in some doubt; see the notes after the results.", "structure": {"cell": {"a": 4.082, "c": 14.649}, "sites": [["Na", "4e", 0, 0, 0.1717], ["Fe", "4c", 0, 0.5, 0], ["O", "2a", 0, 0, 0], ["Se", "4e", 0, 0, 0.376]], "relaxed_in": "r²SCAN", "starting_structure": "a calculated one from the Open Quantum Materials Database"}, "values": {"filled_shells": {"Fe 3d": {"electrons_per_atom": 6.4, "centre_eV": -3.08, "lower_mark_eV": -5.5, "upper_mark_eV": -0.5}, "O 2p": {"electrons_per_atom": 5.2, "centre_eV": -5.39, "lower_mark_eV": -7.2, "upper_mark_eV": -2.2}, "Se 4p": {"electrons_per_atom": 5.1, "centre_eV": -2.94, "lower_mark_eV": -4.9, "upper_mark_eV": -1.2}}, "shares_within_0.3_eV_of_the_valence_band_top_percent": {"Fe 3d": 91, "Se 4p": 6, "O 2p": 1, "the rest": 3}, "shares_within_0.3_eV_of_the_conduction_band_bottom_percent": {"Fe 3d": 87, "O 2p": 7, "Se 4p": 2, "the rest": 3}, "shares_of_the_highest_filled_state_percent": {"Fe 3d": 96, "Se 4p": 2, "the rest": 1}, "shares_of_the_lowest_empty_state_percent": {"Fe 3d": 83, "O 2p": 7, "Se 4p": 3, "the rest": 8}}, "ground_state": {"method": "r²SCAN", "program": "our DFT code", "energy_above_hull_meV_per_atom": 59, "magnetic_order": "antiferromagnetic"}, "notes_on_the_results": {"notes": ["The remaining notes are on the crystal's structure and ground state.", "Without a U, the gap in r²SCAN of a compound with moments on an open d shell can be several times too narrow."]}, "run_times": {"this_property": ["Our DFT code, r²SCAN single point with density of states (28 atoms, 4×4×4 k-mesh, 392-point k-mesh for the density of states, spin-polarised): 2.2 min on 16 vCPUs (AMD EPYC)."]}}